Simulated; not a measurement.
{"formula": "Cr2Rh3Pt4", "space_group": "C2/m", "property": "orbital make-up of the electronic states", "method": {"name": "r²SCAN, with Löwdin's projections of the states", "program": "our DFT code", "known_error": "In our tests on 61 crystals, our DFT code and VASP agreed within 0.05 eV on a centre and 1 point on a share nine times in ten, but another choice of orbitals often changes a share by 10 to 60% of itself, and typically moves a centre by 0.1 eV, or by 0.3 for an early metal's d and 0.7 for a metal's p."}, "notes": ["Our DFT code projects the states on free atoms' orbitals, made orthogonal by Löwdin's method, and our own script averages over energy, so counts and shares are approximate.", "A shell's centre is the mean energy of the middle 80% of its filled states, over all its element's atoms, and its marks are the means around their 10% and 90% points. Its count includes its share of the bonds, so a formally empty shell has one too.", "Energies are from the Fermi level, and states are counted down to −12 eV, or −17 for Cr 3d. A shell may have gaps between its marks, so its centre is a mean and needn't be a level. Weight in a distant band can pull a mark far out, and the centre too.", "Densities of states are of both spins, and are converged to about 5%, except beside narrow peaks and in dips. Those at the Fermi level are averaged over about 0.1 eV, so beside a steep edge they take in its tail.", "The rest of the states lies in shells that aren't named, such as most elements' outer s, or in no orbital, as between the atoms. Most metals' empty p shells aren't projected on, so their neighbours' counts and shares take in part of that weight.", "These states are calculated without spin–orbit coupling, which would split Pt 5d.", "The remaining notes are on the crystal's structure and ground state.", "r²SCAN puts the magnetic metals Cr, Fe and Co too low in energy beside many of their compounds, so one that has been made can seem unstable, most of all where that element is among its competing phases.", "r²SCAN can give a metal moments that are too large, or that the real one lacks, and can choose the wrong order."], "values": {"filled_shells": {"Cr 3d": {"electrons_per_atom": 4.9, "centre_eV": -2.1, "lower_mark_eV": -5.2, "upper_mark_eV": -0.4}, "Rh 4d": {"electrons_per_atom": 8.2, "centre_eV": -2.8, "lower_mark_eV": -5.6, "upper_mark_eV": -0.6}, "Pt 5d": {"electrons_per_atom": 8.9, "centre_eV": -3.87, "lower_mark_eV": -6.0, "upper_mark_eV": -1.2}}, "states_at_the_fermi_level_per_eV_per_atom": 1.11, "mean_states_per_eV_per_atom_in_ranges_from_the_fermi_level": {"−1.5 to 0 eV": 1.21, "−0.3 to 0 eV": 1.15, "0 to 0.3 eV": 1.09, "0 to 1.5 eV": 0.69}, "shares_at_the_fermi_level_percent": {"Rh 4d": 42, "Pt 5d": 32, "Cr 3d": 20, "the rest": 6}, "states_at_the_fermi_level_per_eV_per_atom_of_its_element": {"Cr 3d": 1.02, "Rh 4d": 1.39, "Pt 5d": 0.79}}, "structure": {"cell": {"a": 8.637, "b": 3.859, "c": 8.169, "beta": 108.57}, "sites": [["Cr", "4i", 0.3336, 0, 0.7755], ["Rh", "2a", 0, 0, 0], ["Rh", "4i", 0.3327, 0, 0.4524], ["Pt", "4i", 0.003, 0, 0.6701], ["Pt", "4i", 0.3324, 0, 0.1096]], "relaxed_in": "r²SCAN", "starting_structure": "a calculated one from the Alexandria database"}, "ground_state": {"method": "r²SCAN", "program": "our DFT code", "energy_above_hull_meV_per_atom": 47, "magnetic_order": "antiferromagnetic"}, "notes_on_the_results": {"notes": ["Within 1.5 eV of the Fermi level the density of states, per eV and atom and averaged over about 0.1 eV, is highest (1.48) at −1.25 eV. Within 1.5 eV of the Fermi level it is lowest (0.29) at +1.35 eV."]}, "run_times": {"this_property": ["Our DFT code, r²SCAN single point with density of states (18 atoms, 225 k-points, 1,224-point k-mesh for the density of states, spin-polarised): 2.0 min on 16 vCPUs (AMD EPYC)."]}}